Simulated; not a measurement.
{"formula": "TmAl3(BO3)4", "space_group": "R32", "property": "Bader charges", "method": {"name": "r²SCAN, with Bader's analysis of the density", "program": "our DFT code", "known_error": "In our tests on ten compounds of lanthanides with 4f in the core, our DFT code's charge on the lanthanide was 0.03 to 0.08 e higher than VASP's, and no other element's differed by more."}, "notes": ["Sites are numbered by element in the order of the structure's list, and are given only where an element's atoms differ by 0.05 e or more.", "A Bader charge is not an oxidation state: in a salt it's usually smaller, and in an alloy it also counts how the atoms share the space.", "Our own script averages the atoms' charges, and gives any maximum of the density on a bond between two like atoms of a non-metal or metalloid to those atoms.", "The remaining notes are on the crystal's structure and ground state.", "Tm is calculated as trivalent, with its 4f electrons held in the core, so their moment and levels are left out. Its PAW file is pslibrary's, regenerated with an added f projector that was set by agreement with VASP.", "Tm's empty 4f level may really lie below the conduction band, and narrow the gap.", "The gap in r²SCAN is usually too narrow, unless a real 4f level lies inside it."], "values": {"mean_charges_e": {"Tm": 2.29, "Al": 2.61, "B": 2.43, "O": -1.65}, "charges_of_unlike_sites_e": {"O1": -1.68, "O2": -1.68, "O3": -1.63}, "mean_basin_volumes_Å3": {"Tm": 12.4, "Al": 3.2, "B": 1.4, "O": 12.5}}, "structure": {"cell": {"a": 9.261, "c": 7.19}, "sites": [["Tm", "3a", 0, 0, 0], ["Al", "9d", 0.4445, 0, 0], ["B", "3b", 0, 0, 0.5], ["B", "9e", 0.5562, 0, 0.5], ["O", "9e", 0.1488, 0, 0.5], ["O", "9e", 0.408, 0, 0.5], ["O", "18f", 0.0327, 0.8173, 0.186]], "relaxed_in": "r²SCAN", "starting_structure": "a measured one from the Crystallography Open Database"}, "ground_state": {"method": "r²SCAN", "program": "our DFT code", "energy_above_hull_meV_per_atom": 0, "magnetic_order_without_4f_moments": "none"}, "run_times": {"this_property": ["Our DFT code, r²SCAN single point with Bader charges (20 atoms, 208 k-points): 26 s on 4 vCPUs (AMD EPYC)."]}}